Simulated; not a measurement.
{"formula": "NdZnSbO", "space_group": "P4/nmm", "property": "lattice thermal conductivity", "of": {"temperature_K": 600}, "method": {"name": "the phonons' Boltzmann equation with three-phonon, four-phonon and isotope scattering, and wave-like tunnelling between branches, on forces from r²SCAN", "program": "Our DFT code, phono3py 4.13 and FourPhonon 1.3, with our own scripts for the force constants", "known_error": "In our test of r²SCAN near 300 K on 7 crystals with such strongly damped phonons, it was typically a factor of 1.4 from the measured value, and mostly too low."}, "notes": ["The crystal is taken as perfectly ordered, and any mixing of its elements on one kind of site, as in a solid solution, would usually lower the conductivity, and greatly if their masses differ widely.", "The conductivity is a mean over directions, for the perfect lattice as it is at 0 K, whether or not that survives to this temperature.", "The force constants were fitted to the forces in 90 randomly displaced supercells, with Born charges found by perturbation theory in our DFT code with r²SCAN.", "The strongest bonds set the cubic forces' share, which says little of a loosely held atom.", "The carriers' medians are weighted by the heat that each mode carries, and that of the free path needn't be the product of the other two. These medians follow whichever modes still carry the heat, so more scattering can raise them.", "The carriers' speed along a direction is only its part that way, and the figures that name no direction are of the mean.", "Branches are counted from the lowest at each wavevector.", "The phonons' mesh has 1,183 wavevectors, and a listed mode's share of the heat is that of all its equivalent wavevectors together. The modes nearest Γ also stand for the longer waves that the mesh misses, so their shares, and those of the lowest frequencies, depend on the mesh. The four-phonon rates are sampled at random, so the lifetime and share of a mode that is scattered mostly that way can be far off.", "Tunnelling between branches is in the conductivity, and is left out of the shares of the heat and of the medians.", "The 4f levels of Nd, which scatter phonons and hold heat in a real crystal, are left out.", "Wavevectors q are in the reciprocal axes of the conventional cell.", "Our tests of these vibrations against measurement had no crystal with a partly filled 4f shell in the core.", "The values leave out spin–orbit coupling.", "The remaining notes are on the crystal's structure and ground state.", "Nd is calculated as trivalent, with its 4f electrons held in the core, so their moment and levels are left out. Its PAW file is pslibrary's, regenerated with an added f projector that was set by agreement with VASP.", "The ground state's band edges weren't searched for again with spin–orbit coupling, so its gap with that may be too wide. The ground state's two gaps alone don't show whether spin–orbit coupling has inverted the bands.", "With spin–orbit coupling a gap in r²SCAN is usually too narrow, unless the bands are inverted, so it needn't be nearer the real one than the gap without.", "The ground state's values with spin–orbit coupling are our DFT code's without it, plus the changes that VASP finds in r²SCAN, since our DFT code can't add it with our PAW files that hold 4f electrons in the core."], "caution": "Some of these results are doubtful; see the notes after them.", "structure": {"origin_choice": 2, "cell": {"a": 4.171, "c": 9.57}, "sites": [["Nd", "2c", 0.25, 0.25, 0.3829], ["Zn", "2a", 0.75, 0.25, 0], ["Sb", "2c", 0.25, 0.25, 0.8191], ["O", "2b", 0.75, 0.25, 0.5]], "relaxed_in": "r²SCAN", "starting_structure": "a calculated one from the Materials Project"}, "values": {"conductivity_W_per_m_K": 1.7, "conductivity_by_axis_W_per_m_K": {"a": 2.1, "b": 2.1, "c": 0.97}, "isotopically_pure_conductivity_W_per_m_K": 1.7, "conductivity_in_100_nm_grains_W_per_m_K": 1.4, "conductivity_by_axis_within_one_100_nm_grain_W_per_m_K": {"a": 1.8, "b": 1.8, "c": 0.71}, "frequency_below_which_heat_is_carried_in_100_nm_grains_cm-1": {"50%": 65, "90%": 377}, "percent_of_heat_by_the_lowest_three_branches_in_100_nm_grains": 44, "lattice_thermal_diffusivity_mm2_per_s": 0.88, "isochoric_heat_capacity_MJ_per_m3_K": 1.94, "heat_carriers": {"median_free_path_nm": 4.8, "median_speed_km_per_s": 2.0, "median_lifetime_ps": 2.9, "percent_of_heat_capacity_that_carries_half_the_heat": 3.0}, "heat_carriers_along_the_best_direction": {"median_speed_km_per_s": 1.7, "median_lifetime_ps": 2.3, "percent_of_heat_capacity_that_carries_half_the_heat": 2.7}, "heat_carriers_along_the_worst_direction": {"median_speed_km_per_s": 1.7, "median_lifetime_ps": 13, "percent_of_heat_capacity_that_carries_half_the_heat": 0.17}, "frequency_below_which_heat_is_carried_cm-1": {"50%": 53, "90%": 363}, "percent_of_heat_by_frequency_cm-1": {"0 to 50": 48, "50 to 100": 28, "100 to 150": 4, "150 to 200": 3, "200 to 250": 0, "250 to 300": 0, "300 to 350": 6, "350 to 400": 7, "400 to 450": 3, "over 450": 3}, "percent_of_heat_by_branch": {"1": 11, "2": 19, "3": 23, "4": 6, "5": 7, "6": 3, "7 to 24": 30}, "modes_that_carry_the_most_heat": [{"branch": 3, "at": "q = (1/13, 0, 0)", "equivalent_wavevectors": 4, "frequency_cm-1": 29, "speed_km_per_s": 4.5, "lifetime_ps": 31, "percent_of_heat": 7.1}, {"branch": 3, "at": "q = (0, 0, 1/7)", "equivalent_wavevectors": 2, "frequency_cm-1": 17, "speed_km_per_s": 3.4, "lifetime_ps": 72, "percent_of_heat": 3.5}, {"branch": 2, "at": "q = (1/13, 0, 1/7)", "equivalent_wavevectors": 8, "frequency_cm-1": 16, "speed_km_per_s": 2.2, "lifetime_ps": 37, "percent_of_heat": 3.0}, {"branch": 3, "at": "q = (1/13, 0, 1/7)", "equivalent_wavevectors": 8, "frequency_cm-1": 32, "speed_km_per_s": 4.1, "lifetime_ps": 9.3, "percent_of_heat": 2.8}, {"branch": 2, "at": "q = (1/13, 1/13, 0)", "equivalent_wavevectors": 4, "frequency_cm-1": 25, "speed_km_per_s": 2.7, "lifetime_ps": 33, "percent_of_heat": 2.1}, {"branch": 2, "at": "q = (1/13, 1/13, 1/7)", "equivalent_wavevectors": 8, "frequency_cm-1": 26, "speed_km_per_s": 2.5, "lifetime_ps": 18, "percent_of_heat": 1.9}, {"branch": 2, "at": "q = (1/13, 0, 0)", "equivalent_wavevectors": 4, "frequency_cm-1": 12, "speed_km_per_s": 1.9, "lifetime_ps": 40, "percent_of_heat": 1.6}, {"branch": 1, "at": "q = (1/13, 0, 1/7)", "equivalent_wavevectors": 8, "frequency_cm-1": 16, "speed_km_per_s": 1.8, "lifetime_ps": 20, "percent_of_heat": 1.2}], "heat_capacity_weighted_anharmonic_linewidth_percent_of_frequency": 5.7, "cubic_forces_at_classical_thermal_displacements_percent_of_harmonic": 28, "four_phonon_percent_of_heat_carrying_phonons_scattering": 19, "tunnelling_percent_of_conductivity": 11}, "ground_state": {"method": "r²SCAN", "program": "our DFT code", "energy_above_hull_meV_per_atom": 0, "magnetic_order_without_4f_moments": "none"}, "notes_on_the_results": {"notes": ["The conductivity would be 24% higher without four-phonon scattering, and 1% lower in the relaxation-time approximation.", "Our own correction for the longest sound waves, which phono3py's mesh samples poorly, gives 9% of the conductivity.", "The grains' walls are taken to scatter every phonon. The conductivity in grains includes 0.18 W/(m K) of tunnelling, which was calculated again with the walls' scattering added to the modes' widths. The values by axis within one grain include tunnelling.", "Tunnelling isn't calculated again for the mean values without four-phonon scattering and with one isotope of each element, but is held at 0.18 W/(m K).", "By the fitted force constants, the lowest optical mode at Γ is 54 cm⁻¹, moving the atoms mostly perpendicular to c, with 49% of its kinetic energy on Nd, 27% on Zn and 20% on Sb; and the lowest mode of the waves that double the cell, at Z, is 28 cm⁻¹, moving the atoms mostly perpendicular to c, with 71% of its kinetic energy on Nd and 19% on Sb. Under 40 cm⁻¹ the fit can be off by tens of cm⁻¹, and can hide a weak instability. A mode can be low because its atoms are heavy, so these shares needn't show which atom is held most loosely.", "At 600 K its phonons are strongly damped. Heat then also shifts their frequencies, which is left out, and can change the value by a third or more.", "A separate calculation of its harmonic spectrum, by frozen waves, found no imaginary mode at its own wavevectors.", "The remaining notes are on the crystal's structure and ground state.", "Without spin–orbit coupling, a narrow gap in r²SCAN of a compound of Sb, Te, Hg or Tl can be too wide as well as too narrow."]}, "run_times": {"this_property": ["Drawing of randomly displaced supercells: 1 s on 4 vCPUs (Intel Xeon).", "Our DFT code, r²SCAN single point, 63 runs: from 12 s (24 atoms, 45 k-points) to 1.7 min (40 atoms, 36 k-points) on 16 vCPUs, summing to 36 min.", "Our DFT code, r²SCAN single point, 5 runs: from 3 s (40 atoms, 30 k-points) to 4 s (40 atoms, 36 k-points) on one H100 GPU, summing to 18 s.", "Our DFT code, r²SCAN single point, 26 runs: from 29 s (24 atoms, 36 k-points) to 3.0 min (40 atoms, 3×3×3 k-mesh) on 4 vCPUs, summing to 34 min.", "Our DFT code, r²SCAN DFPT permittivity and Born charges with their ground state (8 atoms, 256 k-points, 1,024-point k-mesh for the field's response in a reduced basis, 2,048-point k-mesh for the sum of the electric susceptibility): 1.7 min on 16 vCPUs (AMD EPYC).", "phono3py and FourPhonon, phonon Boltzmann transport with three-phonon scattering and randomly sampled four-phonon processes, after a fit of force constants to given forces (8 atoms, 1,183 three-phonon q-points): 2.2 min on 16 vCPUs (AMD EPYC).", "Together these used 13 vCPU-hours and 18 s of an H100."]}}